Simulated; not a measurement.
{"formula": "La4Br5Cl", "space_group": "C2/m", "property": "optical response and colour of a metal", "method": {"name": "r²SCAN+rVV10", "program": "dft", "known_error": "In our tests on 21 metals, its reflectance near 633 nm missed the measured one by 4 percentage points in the median, but by 19 to 28 in copper, TiN and AuAl₂, and in an earlier test by 38 in VN."}, "notes": ["The spectrum is that of independent particles, without local fields or spin–orbit coupling. The free electrons' damping isn't calculated, but taken as 0.1 eV. The transitions between bands are smeared by 0.1 eV, and their lifetimes, which would smooth peaks and dips, are left out.", "A reflectance is a flat surface's at normal incidence, and the colour is that of its mirror reflection in daylight. They and ε are means over polarisations. The film is free-standing and has that mean ε, and the sunlight is AM1.5G. The sphere is far smaller than the wavelength, and a value for a range is a mean over photon energy.", "r²SCAN+rVV10 misplaces the f levels of La, so the transitions from or to them are unreliable.", "The lowest plasmon is taken as the first energy at which ε₁ rises through zero with an ε₂ under 2, or under 5 if that zero is sharp. The strongest peak of energy loss can lie far higher. Over 8 eV ε₁ often grazes zero, so the plasmon can be many eV wide, and another zero could have counted. Its energy hasn't been tested against measurement."], "values": {"unscreened_plasma_energy_of_free_electrons_eV": 2.02, "least_unscreened_plasma_energy_over_polarisations_eV": 1.48, "polarisation_of_plasmon_and_onset": "in the direction in which the crystal conducts best", "lowest_plasmon_eV": 12.97, "interband_onset_eV": null, "reflectance_percent": {"450 nm": 21, "550 nm": 33, "633 nm": 44, "650 nm": 46}, "permittivity_at_633_nm": {"ε1": -0.98, "ε2": 6.3}, "interband_ε2": {"0.5 eV": 25, "0.75 eV": 27, "1 eV": 20, "1.25 eV": 11, "1.5 eV": 8.2, "2 eV": 5.9, "3 eV": 3.4, "5 eV": 0.77}, "plasmonic_quality_−ε1/ε2_at_633_nm": 0.16, "colour_CIELAB": {"L*": 66, "a*": 3, "b*": 17, "C*": 18}, "sunlight_absorbed_by_an_opaque_piece_percent": 56, "daylight_through_a_10_nm_film_percent": 60, "width_of_hyperbolic_range_eV": 0.15, "absorption_of_a_small_sphere_in_water_um2_per_um3": {"400 to 700 nm": 36, "700 to 1350 nm": 11}, "mean_interband_ε2_from_800_to_2500_nm": 18}, "structure": {"cell": {"a": 18.686, "b": 3.957, "c": 8.733, "beta": 107.2}, "sites": [["La", "4i", 0.1572, 0, 0.5743], ["La", "4i", 0.497, 0, 0.7299], ["Br", "2a", 0, 0, 0], ["Br", "4i", 0.3281, 0, 0.6924], ["Br", "4i", 0.3337, 0, 0.1518], ["Cl", "2c", 0, 0, 0.5]], "relaxed_in": "r²SCAN+rVV10", "starting_structure": "a calculated one from the Alexandria database"}, "ground_state": {"method": "r²SCAN+rVV10", "program": "dft", "energy_above_hull_meV_per_atom": 45, "magnetic_order": "none"}, "notes_on_the_results": {"notes": ["The free electrons' plasma energy is 2.02 eV (2.5 at 10° from a, 1.9 along b and 1.5 nearly perpendicular to the ab plane). The plasmon is given for light polarised in the direction in which the crystal conducts best. That polarisation's ε₁ first rises through zero at 0.52 eV, but with an ε₂ of 20 that is too damped to count as a plasmon. The lowest zero that is sharp, or has little loss, is the plasmon at 12.97 eV.", "For light polarised in the direction in which the crystal conducts best, the ε₂ of the transitions between bands is already over 1 at 0.3 eV, the lowest energy that is looked at, so no onset is given. But it falls under 1 higher up. Counting only energies below 5 eV, it stays there longest from 3.72 eV, and that stretch ends at 5.37 eV. A clear window, in which it stays under 1 just above the plasmon, is looked for only where the plasmon lies under 5 eV.", "At 633 nm, by axis, ε is −3.3 + 3.6i at 28° from a, −1.6 + 4.6i along b and 2.0 + 11i at 46° from c. Depending on the polarisation, the reflectance runs from 39 to 53%, a contrast of 14 points.", "Between 0.5 and 5 eV, a small sphere of it in water absorbs with its most prominent peak at 2.56 eV, where its cross-section for each volume is 44 μm² per μm³ and ε is −2.0 + 3.4i for the polarisation that absorbs most. The sphere's plasmon needs ε₁ near −3.5 and a small ε₂.", "From 1.15 eV to 1.30 eV the crystal is hyperbolic: ε₁ is negative for one polarisation and positive for another, and in both larger in size than ε₂. The loss matters least at 1.27 eV, where ε is −13 + 12i along b and 9.0 + 8.4i at 33° from c. Its lower end is set by the negative ε₁, and just beyond it ε is −17 + 17i along b. Its upper end is set by the positive ε₁, and just beyond it ε is 8.8 + 9.0i at 33° from c."]}, "run_times": {"this_property": ["r²SCAN+rVV10 single point with independent-particle optics (10 atoms, 192 k-points, 96-point k-mesh for the optics, 175 bands, k·p interpolation between the k-points): 83 s on 16 vCPUs (AMD EPYC)."]}}